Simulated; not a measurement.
{"formula": "RbTlAgCl3", "space_group": "P2_1/m", "property": "orbital make-up of the electronic states", "method": {"name": "r²SCAN+rVV10, with Löwdin's projections of the states", "program": "our DFT code", "known_error": "In our tests on 61 crystals, our DFT code and VASP agreed within 0.05 eV on a centre and 1 point on a share nine times in ten, but another choice of orbitals often changes a share by 10 to 60% of itself, and typically moves a centre by 0.1 eV, or by 0.3 for an early metal's d and 0.7 for a metal's p."}, "notes": ["Our DFT code projects the states on free atoms' orbitals, made orthogonal by Löwdin's method, and our own script averages over energy, so counts and shares are approximate.", "A shell's centre is the mean energy of the middle 80% of its filled states, over all its element's atoms, and its marks are the means around their 10% and 90% points. Its count includes its share of the bonds, so a formally empty shell has one too.", "Energies are from the valence-band top, and states are counted down to −12 eV, or −17 for Rb 4p, Tl 6s, Tl 6p and Cl 3p. A shell may have gaps between its marks, so its centre is a mean and needn't be a level. Weight in a distant band can pull a mark far out, and the centre too.", "The shares of the highest filled and the lowest empty state are means over any states that are degenerate with them. Those within 0.3 eV can differ, since a flatter band nearby can outweigh that state.", "These states are calculated without spin–orbit coupling, which would split Rb 4p and Tl 6p.", "The remaining notes are on the crystal's structure and ground state.", "r²SCAN+rVV10 puts Cu's and Ag's filled d levels too high, so such a compound's gap is typically 1 to 2 eV too narrow, and can close."], "caution": "Some of these results are doubtful; see the notes after them.", "values": {"filled_shells": {"Rb 4p": {"electrons_per_atom": 6.0, "centre_eV": -9.22, "lower_mark_eV": -9.3, "upper_mark_eV": -9.2}, "Tl 6s": {"electrons_per_atom": 1.9, "centre_eV": -3.14, "lower_mark_eV": -4.6, "upper_mark_eV": -0.3}, "Tl 6p": {"electrons_per_atom": 0.8, "centre_eV": null, "lower_mark_eV": null, "upper_mark_eV": -1.0}, "Ag 4d": {"electrons_per_atom": 9.9, "centre_eV": -2.13, "lower_mark_eV": -3.7, "upper_mark_eV": -0.6}, "Cl 3p": {"electrons_per_atom": 5.6, "centre_eV": -1.86, "lower_mark_eV": -3.8, "upper_mark_eV": -0.5}}, "shares_within_0.3_eV_of_the_valence_band_top_percent": {"Cl 3p": 56, "Ag 4d": 20, "Tl 6s": 20, "Tl 6p": 2, "the rest": 2}, "shares_within_0.3_eV_of_the_conduction_band_bottom_percent": {"Tl 6p": 27, "Cl 3p": 18, "Tl 6s": 4, "the rest": 50}, "shares_of_the_highest_filled_state_percent": {"Cl 3p": 58, "Ag 4d": 20, "Tl 6s": 19, "Tl 6p": 1, "the rest": 2}, "shares_of_the_lowest_empty_state_percent": {"Tl 6p": 26, "Cl 3p": 18, "Tl 6s": 4, "Ag 4d": 1, "the rest": 52}}, "structure": {"cell": {"a": 9.282, "b": 4.316, "c": 9.402, "beta": 92.16}, "sites": [["Rb", "2e", 0.124, 0.25, 0.191], ["Tl", "2e", 0.6464, 0.25, 0.1964], ["Ag", "2e", 0.5694, 0.25, 0.5994], ["Cl", "2e", 0.1296, 0.25, 0.8521], ["Cl", "2e", 0.3021, 0.25, 0.499], ["Cl", "2e", 0.6211, 0.25, 0.8663]], "relaxed_in": "r²SCAN+rVV10", "starting_structure": "a calculated one from the Alexandria database"}, "ground_state": {"method": "r²SCAN+rVV10", "program": "our DFT code", "energy_above_hull_meV_per_atom": 56, "magnetic_order": "none"}, "notes_on_the_results": {"notes": ["Part of Tl 6p lies far down, among the s bands, which pull its lower mark down to −14.0 eV, and can pull its centre too, which comes out at −4.22 eV, so neither is given as a value.", "The highest energy at which Rb 4p holds most of the states is −9.13 eV, and the next band begins 4.45 eV above that.", "The rest of the states lies in shells that aren't named, such as most elements' outer s, or in no orbital, as between the atoms. At the conduction-band bottom it is so large that the named shells are a poor description. Most metals' empty p shells aren't projected on, so their neighbours' counts and shares take in part of that weight."]}, "run_times": {"this_property": ["Our DFT code, r²SCAN+rVV10 single point with density of states (12 atoms, 54 k-points, 468-point k-mesh for the density of states): 32 s on 16 vCPUs (Intel Xeon)."]}}